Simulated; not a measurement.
{"step": "Al(CH3)2BrCl* → Al(CH3)BrCl* + CH3*", "face": "Al₃Ta(110)", "about": "Part of a network of reactions for the thermal atomic layer deposition of Al3Ta on itself. The slab was cut from the crystal at rev-vdW-DF2's lattice (a = 3.846, c = 8.550 Å), and is 8.1 Å thick, with its lowest 57% of atoms held and Al outermost. In rev-vdW-DF2 it had the lowest surface energy of 23 endings of 9 low-index faces that aren't polar, each in its smallest cell, at chemical potentials midway between those of the film's equilibria with its two neighbouring solids. In rev-vdW-DF2's tests of this slab with Cl, CO and an adatom, a finer k-mesh than the energies' moved an energy of adsorption by up to 0.01 eV (0.7%), a wider cell (where the site was the same) by 0.01 eV (0.6%), and more held layers by 0.04 eV (2.3%), where the percentages are of those energies' mean size.", "method": "Plane-wave PAW DFT in our DFT code. rev-vdW-DF2 made the structures and vibrations, from starts that learned potentials proposed, and r²SCAN+rVV10, optB88-vdW and RPBE are single points on those structures. optB88-vdW is close kin to rev-vdW-DF2, so their agreement shows little, and RPBE has no dispersion, so it binds large fragments too weakly. A star marks what is adsorbed. Each fragment is alone in its cell on a clean face, where a film that grows is crowded and rough. Energies are electronic, with no zero-point energy unless they say so. The slab is Al66Ta18, with its lowest 48 atoms held, in a cell of 1.40 nm² by 27.5 Å, with a dipole correction. Its k-mesh is 2×2 shifted for structures and 3×3 for energies, which are extrapolated from a Gaussian smearing of 0.2 eV. Each energy had a search for lower electronic states. rev-vdW-DF2's also tested for a magnet, and the other methods have spin only where it found one. Wavenumbers are with the slab held still, so by the reduced mass the stretch of a bond to one of its atoms is too low, by up to about half where that atom is much the lighter. Reactants and products are each at their lowest found, and apart, from runs that aren't among those timed here. Atoms count as bonded within 1.22 times the sum of their covalent radii plus 0.1 Å, and hollows of different stacking aren't told apart.", "search": "The learned potential PET-MAD began 18 scans and 40 guesses with the bonds half made, and refined the lowest, which it also tried at 24 other places. Another learned potential climbed from 32 copies of the lowest tops. DFT tried 1 of the lowest paths, and a lower one may exist. Moves between sites and conformers are taken to be faster than the step. One calculator jumped between all these structures, which is the likely cause of any warning on its trajectory's energy.", "known_errors": ["Against 15 barriers of small molecules on Ru, Rh, Ir and NiAl, derived from measurements (three are those of functionals that match molecular beams, one of them RPBE), the mean absolute error was 0.41 eV (46% of the mean size) in rev-vdW-DF2, 0.50 (55%) in r²SCAN+rVV10, 0.35 (39%) in optB88-vdW and 0.16 (18%) in RPBE. On average rev-vdW-DF2 put the 7 from the gas 0.56 eV (77%) too low, the 5 splittings on the surface 0.29 eV (31%) too low and the 3 recombinations 0.28 eV (22%) too high. In rev-vdW-DF2, 29 differences between them of over 0.2 eV (0.87 on average) were 58% off, and 86% had the right sign. So rev-vdW-DF2 missed our pass mark (0.2 eV and 25%, with differences under 50% off and 85% right in sign). RPBE met it. Trends between faces are barely tested. No measured case had a halogen, a precursor or a large ligand, or was on Mo or a silicide.", "In all 26 whole reactions that were checked against tabulated enthalpies (of metal halides, carbonyls and RuO₄), all four methods put the way from the gaseous precursor to the film too far uphill, by a mean 1.6 to 1.9 eV a molecule (47% to 57% of the mean size). Their spread doesn't show this error, and how it's shared among the steps is unknown.", "A random 162 steps were searched again on PET-MAD alone, about three times as hard and from another seed. In rev-vdW-DF2 its top was over 0.1 eV lower (about 14% of a typical barrier) in 24, and that much higher in 11. Only 10 of the lower ones were converged saddles that lead to the products, and those were at most 0.5 eV lower.", "As a test of the program alone, VASP made r²SCAN+rVV10 single points on the same structures for 1099 steps of smaller fragments without spin. Its barriers differed from our DFT code's by a mean 0.004 eV (0.6% of their mean size), and by at most 0.03."], "outcome": "On the lowest proposed path DFT couldn't converge this step's saddle, so the barrier is only an estimate, which may be too high or too low. The top is no stationary point: DFT relaxed it with its reacting coordinates held where PET-MAD's path was highest, and with springs on any other bond within the adsorbate that was about to part. ", "reaction_energy_eV": {"rev-vdW-DF2": -0.43, "r²SCAN+rVV10": -0.48, "optB88-vdW": -0.33, "RPBE": -0.28, "range": "0.20 eV, 53% of their mean size (0.15 eV without RPBE)", "signs": "agree"}, "in_rev-vdW-DF2": {"apart": {"Al(CH3)2BrCl*": "Br to 1 Al; Cl to 1 Al", "Al(CH3)BrCl*": "Al to 4 Al and 1 Ta; Br to 1 Al; Cl to 1 Al", "CH3*": "C to 1 Al"}, "at_the_top": {"bonds_to_the_slab_Å": {"Al1–Al(s)": [2.68, 3.07], "Br2–Al(s)": [2.53], "C3–Al(s)": [2.1], "Cl11–Al(s)": [2.53]}, "own_bonds_Å": {"Al1–Br2": 2.63, "Al1–C7": 1.97, "Al1–Cl11": 2.28}, "bader_charge_e": -1.38, "bader_charges_e": {"Al1": 1.71, "Br2": -0.8, "C3": -0.76, "C7": -0.68, "Cl11": -0.87}, "work_function_eV": {"clean": 4.01, "with_it": 4.36}, "largest_move_of_a_slab_atom_Å": 0.32, "wavenumbers_cm-1": "50i 32 38 62 92 100 115 120 128 159 183 210 246 283 324 396 594 617 657 668 712 1162 1176 1380 1396 1406 1412 2895 2935 2959 3011 3019 3035", "structure_Å": "Al1 0.00 0.00 2.32; Br2 1.15 -2.36 2.47; C3 -1.43 2.13 2.21; H4 -1.73 3.14 1.87; H5 -2.29 1.68 2.73; H6 -0.63 2.32 2.95; C7 -1.12 -0.42 3.89; H8 -2.11 -0.75 3.55; H9 -1.25 0.46 4.53; H10 -0.67 -1.23 4.49; Cl11 1.89 1.22 2.68; Al(s) 1.73 1.30 0.15; Al(s) -1.00 1.42 0.28; Al(s) 1.73 -2.96 0.09"}}, "run_times": ["a search for a fragment's poses with the learned potential PET-MAD (95 atoms): 739 s on 16 vCPUs (AMD EPYC).", "a search for a step's saddles with the learned potential PET-MAD (95 atoms): 1,811 s on 16 vCPUs (Intel Xeon).", "rev-vdW-DF2 search for a saddle and its ends in our DFT code, with the learned potential PET-MAD choosing the steps (95 atoms): 8,708 s on 16 vCPUs (Intel Xeon).", "rev-vdW-DF2 relaxation of a slab in our DFT code (84 atoms): 35 s on 16 vCPUs (AMD EPYC).", "rev-vdW-DF2 single point on a slab in our DFT code, with a search for lower electronic states, 3 runs (84 to 95 atoms): 17 to 256 s each on 16 vCPUs (AMD EPYC).", "r²SCAN+rVV10 single point on a slab in our DFT code, with a search for lower electronic states, 2 runs (84 to 95 atoms): 101 to 592 s each on 16 vCPUs (AMD EPYC, Intel Xeon).", "optB88-vdW single point on a slab in our DFT code, with a search for lower electronic states, 2 runs (84 to 95 atoms): 38 to 122 s each on 16 vCPUs (AMD EPYC).", "RPBE single point on a slab in our DFT code, with a search for lower electronic states, 2 runs (84 to 95 atoms): 43 to 108 s each on 16 vCPUs (AMD EPYC).", "searches for saddles and their ends with a learned potential, and not DFT (95 atoms): 12 s on one shared H100.", "rev-vdW-DF2 force constants of an adsorbate by finite differences in our DFT code, 2 runs (95 atoms): 450 to 590 s each on 16 vCPUs (AMD EPYC)."]}